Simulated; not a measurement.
{"formula": "Ta2Co2In", "space_group": "P4/mbm", "property": "magnetic ordering temperature, exchange couplings and magnons", "method": {"name": "r²SCAN linear response, with a classical Monte Carlo", "program": "The DFT code and UppASD 6.0.2"}, "notes": ["The spins are turned slightly, with all the electrons free to relax, and the energy is mapped on E = −Σ J e·e over pairs of unit vectors, so a positive J favours parallel spins.", "The model leaves out anisotropy, which can hold a collinear order against a small gain.", "The Curie–Weiss temperature is much rougher than an ordering temperature, and can have the wrong sign where couplings compete.", "A coupling's neighbours are the number of such pairs that an atom of its first site has, on average.", "The values leave out spin–orbit coupling.", "The remaining notes are on the crystal's structure and ground state.", "r²SCAN puts the magnetic metals Cr, Fe and Co too low in energy beside many of their compounds, so one that has been made can seem unstable, most of all where that element is among its competing phases.", "r²SCAN can give a metal moments that are too large, or that the real one lacks, and can choose the wrong order."], "caution": "Some of these results are doubtful; see the notes after them.", "values": {"neel_temperature_K": null, "mean_field_temperature_K": null, "curie_weiss_temperature_K": -255, "model_keeps_the_order": false, "magnon_bandwidth_meV": null, "mean_spins_with_what_they_induce_μB": {"Co": 0.77}, "chief_couplings": [{"pair": "Co–Co", "distance_Å": 2.57, "neighbours": 1, "spins": "parallel", "J_meV": -32.3}, {"pair": "Co–Co", "distance_Å": 3.08, "neighbours": 2, "spins": "parallel", "J_meV": 27.2}, {"pair": "Co–Co", "distance_Å": 3.91, "neighbours": 4, "spins": "opposed", "J_meV": -13.1}, {"pair": "Co–Co", "distance_Å": 4.02, "neighbours": 2, "spins": "parallel", "J_meV": -1.4}, {"pair": "Co–Co", "distance_Å": 4.98, "neighbours": 8, "spins": "opposed", "J_meV": -4.3}, {"pair": "Co–Co", "distance_Å": 6.17, "neighbours": 2, "spins": "parallel", "J_meV": 1.5}, {"pair": "Co–Co", "distance_Å": 7.39, "neighbours": 1, "spins": "parallel", "J_meV": 2.1}]}, "structure": {"cell": {"a": 7.049, "c": 3.084}, "sites": [["Ta", "4g", 0.1638, 0.6638, 0], ["Co", "4h", 0.3709, 0.8709, 0.5], ["In", "2b", 0, 0, 0.5]], "relaxed_in": "r²SCAN", "starting_structure": "a calculated one from the Alexandria database"}, "ground_state": {"method": "r²SCAN", "program": "dft", "energy_above_hull_meV_per_atom": 67, "magnetic_order": "antiferromagnetic"}, "notes_on_the_results": {"notes": ["In this calculation it is a metal.", "All of one atom's couplings add up to: Co +108 meV. In such a sum each counts as positive where it favours this order. The model fades them out between 12 and 24 Å, and each sum is of the faded ones, though the chief couplings are given whole. In the model, parallel spins lie 87 meV per spin above this order, with the structure held.", "Cooled in UppASD, the model ends in a spiral or canted state, 3.5 meV per spin below this order. That gain is 6.1% of the cooled state's energy. In that state the Co–Co pairs at 2.57 Å that are parallel in this order have a mean cosine of −0.04, and the Co–Co pairs at 3.91 Å that are opposed in this order have a mean cosine of −0.70.", "In a classical Monte Carlo (UppASD) the cooled state orders at 197 K, against 444 K in mean field. Since that state isn't the collinear order that was calculated, neither of its temperatures is given as a value. Couplings from small turns may not hold so far from the calculated order, so they suggest only that turning some spins would lower it. Moments this small change their size as they turn, which the model leaves out, so the temperatures may be wrong by a factor of two or more.", "The response is on a k-mesh of 784 points, with a smearing of 0.1 eV.", "A metal's distant couplings converge slowly. In our test on 142 metals of up to 16 atoms, by the force theorem, a k-mesh 1.5 times as fine, with the couplings faded out by 36 Å, changed the mean-field temperature by a median 1%. It changed those stiffnesses and magnon speeds that we would give as values by a median 3%, and one in ten by over 14%, and it reversed the order's stability against small turns in 9 of the metals."]}, "run_times": {"this_property": ["r²SCAN single point (10 atoms, 90 k-points, spin-polarised, light settings): 17 s on 4 vCPUs (Intel Xeon).", "r²SCAN single point with exchange couplings (10 atoms, 784 k-points, spin-polarised): 4.2 min on 16 vCPUs (Intel Xeon).", "UppASD, classical Heisenberg Monte Carlo temperature scan with the model's ground state (4 spins and 3,034 couplings per cell, supercells of some thousands of spins): 5.2 min on 4 vCPUs (Intel Xeon).", "Together these used 90 vCPU-minutes."]}}